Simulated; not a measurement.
{"series": "Reduction of M(V) with 1 × chloride, at a net charge of −1, to M(IV), with no proton", "what_changes": "the element M", "about": "These values are gathered from the members' own records, and the series may have further members that aren't given here. A pair of members is compared in the methods that have both. The methods disagree on it if two put it in opposite orders, each by more than any stated margin, and it's otherwise too close to tell if one is within that margin. Signs are counted likewise. A percentage is null where the mean size is within the margin. Agreement between methods doesn't show that they're right.", "quantities": [{"quantity": "standard potential against the hydrogen electrode, in V, with 12 outer waters", "methods_and_checks": ["Single points in def2-TZVPD and SMD water, with any CCSD(T) in a local approximation (DLPNO) and near its basis limit, on B3LYP-D4's structures and vibrations of the lowest forms that a learned potential proposed, at 25 °C. Any CCSD(T) has ωB97M-V's outer waters. All methods share their arrangements, which scatter by about 6 kJ/mol a solute, so small differences between members may be chance. Against 76 potentials that were measured, or follow from measured constants, ωB97M-V's values with 12 outer waters were 0.20 V off on average (34% of their mean size), with a mean error of +0.12. The other methods' average misses were: PBE0-D3(BJ) 0.19, r²SCAN-D4 0.31, CCSD(T) 0.08 (on 12). Between like-charged cases that differ only in the ion or the ligand, the 104 changes were off by 35% of their measured mean size, and 96% of the 83 of 0.2 V or more had the right sign. Within one oxidation state, the 46 changes were off by 14% of their measured mean size, and 100% of the 35 of 0.2 V or more had the right sign. The check of ωB97M-V, whose marks were 0.3 V, 50% and 85%, was passed."], "members": [{"member": "V", "note": "[VO₂Cl(OH)]⁻ + H₂O + e⁻ ⇌ [VOCl(OH)₃]²⁻.", "ωB97M-V": 0.28, "PBE0-D3(BJ)": 0.1, "r²SCAN-D4": -0.39}, {"member": "Mo", "note": "[MoOCl(OH)₃(H₂O)]⁻ + e⁻ ⇌ [MoCl(OH)₅]²⁻.", "ωB97M-V": -0.61, "PBE0-D3(BJ)": -0.63, "r²SCAN-D4": -0.85}, {"member": "W", "note": "[WOCl(OH)₃(H₂O)]⁻ + e⁻ ⇌ [WCl(OH)₅]²⁻.", "ωB97M-V": -1.37, "PBE0-D3(BJ)": -1.32, "r²SCAN-D4": -1.5}], "agreement": {"margin": 0.05, "all methods": {"on_each_member's_sign": {"agree": 2, "disagree": 1}, "on_each_pair's_order": {"agree": 3, "disagree": 0}}, "PBE0-D3(BJ) against ωB97M-V": {"on_each_member's_sign": {"agree": 3, "disagree": 0}, "on_each_pair's_order": {"agree": 3, "disagree": 0}, "mean_difference": -0.05, "mean_absolute_difference_as_percent_of_the_mean_size": 11.1, "mean_absolute_difference_in_changes_between_members_as_percent_of_their_mean_size": 13.9}, "r²SCAN-D4 against ωB97M-V": {"on_each_member's_sign": {"agree": 2, "disagree": 1}, "on_each_pair's_order": {"agree": 3, "disagree": 0}, "mean_difference": -0.347, "mean_absolute_difference_as_percent_of_the_mean_size": 46.0, "mean_absolute_difference_in_changes_between_members_as_percent_of_their_mean_size": 32.7}}}, {"quantity": "standard potential against the hydrogen electrode, in V, with no outer waters", "methods_and_checks": ["Single points in def2-TZVPD and SMD water, with any CCSD(T) in a local approximation (DLPNO) and near its basis limit, on B3LYP-D4's structures and vibrations of the lowest forms that a learned potential proposed, at 25 °C. Each species' form was chosen by ωB97M-V, allowing for outer waters, and so needn't be its lowest without them, or in another method. Against 76 potentials that were measured, or follow from measured constants, ωB97M-V's values with no outer waters were 0.47 V off on average (83% of their mean size), with a mean error of +0.43. The other methods' average misses were: PBE0-D3(BJ) 0.36, r²SCAN-D4 0.27, LC-ωPBE-D3(BJ) 0.44, CCSD(T) 0.29 (on 12). Between like-charged cases that differ only in the ion or the ligand, the 104 changes were off by 29% of their measured mean size, and 99% of the 83 of 0.2 V or more had the right sign. Within one oxidation state, the 46 changes were off by 18% of their measured mean size, and 100% of the 35 of 0.2 V or more had the right sign. The check of ωB97M-V, whose marks were 0.3 V, 50% and 85%, was missed."], "members": [{"member": "V", "note": "[VO₂Cl(OH)]⁻ + H₂O + e⁻ ⇌ [VOCl(OH)₃]²⁻.", "ωB97M-V": -0.02, "PBE0-D3(BJ)": -0.37, "r²SCAN-D4": -0.76, "LC-ωPBE-D3(BJ)": -0.24}, {"member": "Mo", "note": "[MoOCl(OH)₃(H₂O)]⁻ + e⁻ ⇌ [MoCl(OH)₅]²⁻.", "ωB97M-V": -0.95, "PBE0-D3(BJ)": -1.24, "r²SCAN-D4": -1.42, "LC-ωPBE-D3(BJ)": -1.05}, {"member": "W", "note": "[WOCl(OH)₃(H₂O)]⁻ + e⁻ ⇌ [WCl(OH)₅]²⁻.", "ωB97M-V": -1.39, "PBE0-D3(BJ)": -1.64, "r²SCAN-D4": -1.79, "LC-ωPBE-D3(BJ)": -1.48}], "agreement": {"margin": 0.05, "all methods": {"on_each_member's_sign": {"agree": 2, "disagree": 0, "too_close_to_tell": 1}, "on_each_pair's_order": {"agree": 3, "disagree": 0}}, "PBE0-D3(BJ) against ωB97M-V": {"on_each_member's_sign": {"agree": 2, "disagree": 0, "too_close_to_tell": 1}, "on_each_pair's_order": {"agree": 3, "disagree": 0}, "mean_difference": -0.297, "mean_absolute_difference_as_percent_of_the_mean_size": 37.7, "mean_absolute_difference_in_changes_between_members_as_percent_of_their_mean_size": 7.3}, "r²SCAN-D4 against ωB97M-V": {"on_each_member's_sign": {"agree": 2, "disagree": 0, "too_close_to_tell": 1}, "on_each_pair's_order": {"agree": 3, "disagree": 0}, "mean_difference": -0.537, "mean_absolute_difference_as_percent_of_the_mean_size": 68.2, "mean_absolute_difference_in_changes_between_members_as_percent_of_their_mean_size": 24.8}, "LC-ωPBE-D3(BJ) against ωB97M-V": {"on_each_member's_sign": {"agree": 2, "disagree": 0, "too_close_to_tell": 1}, "on_each_pair's_order": {"agree": 3, "disagree": 0}, "mean_difference": -0.137, "mean_absolute_difference_as_percent_of_the_mean_size": 17.4, "mean_absolute_difference_in_changes_between_members_as_percent_of_their_mean_size": 9.5}}}]}